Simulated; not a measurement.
{"formula": "PbTe2", "space_group": "Pnnm", "property": "spin–orbit splittings at the band edges", "method": {"name": "r²SCAN with spin–orbit coupling", "program": "dft", "known_error": "In our tests on 11 semiconductors with no atom heavier than tellurium, r²SCAN's split-off energies were typically 5% under the measured ones (in Carrier and Wei, arXiv:cond-mat/0403409), while its gaps are usually too narrow, and its spin splittings have had only one test against measurement (Sakano et al., arXiv:1205.3005)."}, "notes": ["The bands, and so the gap, were made self-consistent with spin–orbit coupling, with no atom moved.", "The remaining notes are on the crystal's structure and ground state.", "Without spin–orbit coupling, the gap in r²SCAN+rVV10 of a compound of Pb, Bi or Po can be far wider than the real one, as it is in PbTe and Bi₂Te₃.", "With spin–orbit coupling a gap in r²SCAN+rVV10 is usually too narrow, so it needn't be nearer the real one than the gap without."], "values": {"r²SCAN_gap_without_the_coupling_eV": 0.39, "r²SCAN_gap_with_the_coupling_eV": 0.0}, "structure": {"cell": {"a": 6.124, "b": 7.969, "c": 4.711}, "sites": [["Pb", "2a", 0, 0, 0], ["Te", "4g", 0.1666, 0.3838, 0]], "relaxed_in": "r²SCAN+rVV10", "starting_structure": "a calculated one from the Alexandria database"}, "ground_state": {"method": "r²SCAN+rVV10", "program": "dft", "energy_above_hull_meV_per_atom": 108, "magnetic_order": "none"}, "notes_on_the_results": {"notes": ["With the coupling any gap is under 0.05 eV in this functional, so there are no band edges to tell of.", "HSE06 with the coupling keeps a gap, of 0.14 eV.", "The remaining notes are on the crystal's structure and ground state.", "Another structure of this formula, one built by analogy with a form of PbSe₂, in space group I4/mcm, lies 58 meV per atom below the crystal."]}, "run_times": {"this_property": ["r²SCAN single point, 2 runs (6 atoms): 6 s (54 k-points) and 9 s (168 k-points) on 4 vCPUs (AMD EPYC).", "r²SCAN single point with band energies, 3 runs (6 atoms, 96 k-points): from 11 s (bands at 49 k-points) to 18 s (bands at 117 k-points) on 4 vCPUs (AMD EPYC), summing to 42 s.", "r²SCAN+SOC single point with band energies (6 atoms, 72 k-points, with a search for the band edges over many further k-points): 13 s on 16 vCPUs (AMD EPYC).", "Together these used 7.3 vCPU-minutes."]}}